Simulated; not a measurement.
{"formula": "Hf2ZrPd4As4", "space_group": "Pm", "property": "plasma frequency and Fermi velocity", "method": {"name": "r²SCAN", "program": "The DFT code and BoltzTraP2 26.3.1", "known_error": "In our tests on 28 metals, its plasma frequencies missed the measured ones by 13% in the median and were mostly too high, most of all in the magnets Fe and FeSn, at 1.7 and 2.6 times the measured."}, "notes": ["BoltzTraP2 interpolated the bands from 2040 irreducible k-points. The sums over the Fermi surface are at 300 K, without spin–orbit coupling. The plasma frequency is Drude's, unscreened. All electrons are taken to have one mean free path λ, which isn't calculated. Correlations that make electrons heavier are left out."], "caution": "Some of these results are doubtful; see the notes after them.", "values": {"plasma_frequency_eV": 0.98, "rms_fermi_velocity_1e5_m_per_s": 2.81, "resistivity_times_mean_free_path_1e-16_ohm_m2": 154, "lowest_plasma_frequency_eV": 0.72, "highest_plasma_frequency_eV": 1.12, "resistivity_times_mean_free_path_along_best_axis_1e-16_ohm_m2": 104, "resistivity_times_mean_free_path_along_worst_axis_1e-16_ohm_m2": 299}, "structure": {"cell": {"a": 6.609, "b": 3.902, "c": 7.694, "beta": 90.54}, "sites": [["Hf", "1a", 0, 0, 0], ["Hf", "1b", 0.424, 0.5, 0.4897], ["Zr", "1a", 0.5046, 0, 0.8686], ["Pd", "1a", 0.1085, 0, 0.6179], ["Pd", "1a", 0.5915, 0, 0.2443], ["Pd", "1b", 0.3224, 0.5, 0.1219], ["Pd", "1b", 0.8154, 0.5, 0.7407], ["As", "1a", 0.1838, 0, 0.3047], ["As", "1a", 0.7062, 0, 0.5543], ["As", "1b", 0.215, 0.5, 0.8065], ["As", "1b", 0.7301, 0.5, 0.0639]], "relaxed_in": "r²SCAN", "starting_structure": "a calculated one from the Open Quantum Materials Database"}, "ground_state": {"method": "r²SCAN", "program": "dft", "energy_above_hull_meV_per_atom": 0, "magnetic_order": "none"}, "notes_on_the_results": {"notes": ["The plasma frequency is 1.12 eV along b, 1.05 at 15° from [101] and 0.72 at 6° from [10−1], with a root mean square of 0.98. On their own k-mesh, these sums have 0.084 states per eV and atom at the Fermi level.", "The resistivity times λ is 104 × 10⁻¹⁶ Ω m² along b, 153 at 19° from [101] and 299 at 10° from [10−1], with a harmonic mean of 154.", "In this method it has few carriers, whose number rests on a slight overlap of the bands, so these figures are only rough."]}, "run_times": {"this_property": ["r²SCAN single point with band energies, 8 runs (11 atoms, 216 k-points): from 21 s (bands at 105 k-points) to 63 s (bands at 1,020 k-points) on 16 vCPUs (AMD EPYC), summing to 6.0 min.", "BoltzTraP2, band interpolation and Boltzmann transport, 4 runs (11 atoms, 4 bands): from 2 s (105 irreducible k-points) to 13 s (2,040 irreducible k-points) on 4 vCPUs (AMD EPYC), summing to 21 s.", "Together these used 97 vCPU-minutes."]}}